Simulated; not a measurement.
{"formula": "Nb4CTe5", "space_group": "C2/m", "property": "relaxed structure and formation energy", "method": {"name": "r²SCAN", "program": "dft", "known_error": "On compounds other than oxides and halides in our tests, it missed measured formation enthalpies by 0.06 eV per atom and volumes by 1.6% on average. Its competing phases and elements may have used any of our builds. Put on one zero, their energies agreed within 0.13 meV per atom in nine of ten, but about one magnetic run in fifty ended in another state."}, "notes": ["The values with spin–orbit coupling rest on a further run, with no atom moved. All the others leave it out.", "The hull is built from a list of measured and predicted phases of these elements, in the same method. Most of those were relaxed by a learned potential and then loosely by DFT, which in a few left the potential's cell as it was.", "In our tests the cohesive energies of 22 transition metals missed by 0.4 eV per atom on average, and a compound carries its elements' errors in proportion.", "The states at the Fermi level are averaged over about 0.1 eV.", "A label such as Nb1 counts that element's sites, in the structure's order.", "The formation energy is relative to bcc Nb, graphite and trigonal Te.", "Our list of phases has no other structure of this formula, so none was compared."], "structure": {"cell": {"a": 17.036, "b": 3.593, "c": 7.749, "beta": 103.08}, "sites": [["Nb", "4i", 0.1273, 0, 0.0658], ["Nb", "4i", 0.4971, 0, 0.1833], ["C", "2a", 0, 0, 0], ["Te", "2c", 0, 0, 0.5], ["Te", "4i", 0.3296, 0, 0.1728], ["Te", "4i", 0.3405, 0, 0.654]], "relaxed_in": "r²SCAN", "before_relaxation": {"source": "a calculated one from the Alexandria database", "space_group": "C2/m", "cell": {"a": 16.847, "b": 3.563, "c": 7.817, "beta": 103.12}, "sites": [["Nb", "4i", 0.1305, 0, 0.0685], ["Nb", "4i", 0.4964, 0, 0.182], ["C", "2a", 0, 0, 0], ["Te", "2c", 0, 0, 0.5], ["Te", "4i", 0.3266, 0, 0.1749], ["Te", "4i", 0.34, 0, 0.6489]]}}, "values": {"formation_energy_eV_per_atom": -0.545, "energy_above_hull_meV_per_atom": 37, "cohesive_energy_eV_per_atom": 5.01, "band_gap_eV": 0.0, "states_at_fermi_level_per_eV_per_atom": 0.3, "unenhanced_sommerfeld_coefficient_mJ_per_K2_per_mol_of_atoms": 0.7, "density_g_per_cm3": 7.34, "volume_Å3_per_atom": 23.1, "magnetic_order": "none", "formation_energy_with_spin_orbit_eV_per_atom": -0.542, "band_gap_with_spin_orbit_eV": 0.0, "states_at_fermi_level_with_spin_orbit_per_eV_per_atom": 0.3, "dimensions_of_bonding": 3, "is_polar": false, "nearest_neighbours_Å": {"Nb–C": 2.11, "Nb–Te": 2.77}, "neighbours": {"Nb1": "1 C at 2.11 Å, 5 Te (2 at 2.78, 2 at 2.79 and 1 at 3.36 Å) and 4 Nb (2 at 3.10 and 2 at 3.14 Å) [NbCTe₅ octahedron, uneven bonds, angles 76 to 104°]", "Nb2": "2 C at 2.30 Å (103° apart), 4 Te (1 at 2.77, 1 at 2.84 and 2 at 3.03 Å) and 5 Nb (1 at 2.86, 2 at 3.10 and 2 at 3.14 Å) [NbC₂Te₄ octahedron, angles 73 to 103°]", "C": "6 Nb (2 at 2.11 and 4 at 2.30 Å)", "Te1": "4 Nb at 3.03 Å", "Te2": "4 Nb (2 at 2.79, 1 at 2.84 and 1 at 3.36 Å)", "Te3": "3 Nb (1 at 2.77 and 2 at 2.78 Å)"}, "lowest_mixture_of_other_formulas": [{"formula": "NbTe2", "space_group": "P6_3/mmc", "share_of_atoms": 0.57, "formation_energy_eV_per_atom": -0.546, "structure_is_by_analogy": true}, {"formula": "Nb6C5", "space_group": "C2/m", "share_of_atoms": 0.22, "formation_energy_eV_per_atom": -0.699, "structure_is_from": "the Materials Project"}, {"formula": "Nb3Te4", "space_group": "P6_3/m", "share_of_atoms": 0.21, "formation_energy_eV_per_atom": -0.559, "structure_is_from": "the Materials Project"}], "energy_above_that_mixture_meV_per_atom": 37}, "notes_on_the_results": {"notes": ["DFT reaches this structure both by itself and after a learned potential has taken the relaxation's first steps. No distortion of lower symmetry was looked for, except any that an order of spins or orbitals brings, so the crystal may be unstable against one.", "Through its 1 C and 5 Te, Nb1 shares edges with 8 Nb, and corners with 2 Nb (Nb–C/Te–Nb 168 to 180°). Through its 2 C and 4 Te, Nb2 shares edges with 8 Nb, and corners with 5 Nb (Nb–C/Te–Nb 168 to 180°).", "The strongest bonds, judged by their lengths, form a three-dimensional network, which would be layers without the Nb–Te bonds of 3.36 Å or more.", "The NbTe₂ in the mixture lies 8 meV per atom below a measured form, which is in space group C2/m (COD 2310357).", "No lower state came from starting with parallel or opposed spins.", "Its electrons could fill whole bands, but these overlap the next by at least 0.82 eV."]}, "run_times": {"relaxation_and_ground_state": ["The learned potential PET-MAD, first guess at the structure, which DFT may not use (10 atoms): 13 s on 4 vCPUs (AMD EPYC).", "r²SCAN single point, 5 runs (10 atoms): from 12 s (160 k-points, light settings) to 22 s (60 k-points, spin-polarised) on 4 vCPUs (AMD EPYC), summing to 80 s.", "r²SCAN single point, 9 runs: from 9 s (10 atoms, 150 k-points, spin-polarised, light settings) to 29 s (20 atoms, 80 k-points, spin-polarised, light settings) on 16 vCPUs (AMD EPYC), summing to 2.4 min.", "r²SCAN relaxation, 3 runs (10 atoms): from 8 s (80 k-points, 5 steps) to 20 s (192 k-points, 9 steps) on 16 vCPUs (AMD EPYC), summing to 45 s.", "r²SCAN single point with band energies (10 atoms, 225 k-points, bands at 282 k-points): 18 s on 16 vCPUs (AMD EPYC).", "r²SCAN single point with density of states (10 atoms, 96 k-points, 768-point k-mesh for the density of states): 15 s on 16 vCPUs (AMD EPYC).", "r²SCAN+SOC single point with density of states (10 atoms, 96 k-points, 768-point k-mesh for the density of states): 37 s on 16 vCPUs (AMD EPYC).", "Together these used 76 vCPU-minutes."]}}